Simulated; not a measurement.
{"material": "Hf0.75Zr0.25O2 with Y on 12.5% of the cation sites and compensating vacancies on 3.12% of the O sites, stress-free", "wanted": "its permittivity, stiffness and piezoelectric constants", "series": ["Fluorite oxides with 4 Y on cation sites and 2 anion vacancies, in a cell of 32 formula units, stress-free: the host changes", "Hf0.75Zr0.25O2 with 4 X on cation sites and 2 anion vacancies, in a cell of 32 formula units, stress-free: the element X changes", "Hf0.75Zr0.25O2 with 2n Y on cation sites and n anion vacancies, in a cell of 32 formula units, stress-free: the number n changes"], "method": "Plane-wave PAW DFT in our DFT code, at 0 K, in a neutral periodic cell of 32 formula units, Hf21Zr7Y4O62, with a smooth cutoff centred at 570 eV (510 in HSE06). Structures were searched with the learned potential PET-MAD, and relaxed on the forces of r²SCAN+rVV10. The cations are in one fixed quasi-random arrangement. Vacancies and guest anions are on the lowest sites that a search of each stress-free phase found. The search for the tetragonal phase leans against forms in which Hf and Zr lose their eighth bond, so such a form can lie lower. The cell's edges are relaxed and its angles held, but for the monoclinic one. Values in r²SCAN, PBEsol, LDA and HSE06 are each relaxed again in that functional, on its own lattice. Gaps are between the last filled and the first empty level on four k-points that include Γ, after a search for lower electronic states. Optical permittivities and Born charges are by perturbation theory, on k-points that our DFT code refines. The ions' harmonic response, the stiffness and the Berry phases are by finite differences on the k-point (¼, ¼, ¼), and in HSE06 on those four points.", "definitions": "Permittivities are relative and at fixed strain, stiffnesses are at fixed field, and piezoelectric constants are the proper ones. All are those of one domain, with no part from moving walls, hopping defects or a change of phase. Axes 1, 2 and 3 are x, y and z, which lie along or near each cell's a, b and c. In the polar phase a is the long axis, and c points along the polarisation as counted from the fluorite structure. The tetragonal phase has a cell like the fluorite's, and its fourfold axis is that of its largest shift, which is usually a. d33f is along c, with the plane across it clamped. A mean is a third of the trace. The effective polar frequency is that at which one vibration with all the Born charges' strength would give the ions' part of the permittivity. The shifts are means along axis 3, for a field or a strain along it, and linearity is tested only there. Coordinations are Hoppe's effective ones.", "known_errors": ["Mean errors of r²SCAN+rVV10 against measurements at room temperature, with marks that were set beforehand: monoclinic and polar fluorites' static permittivity, 17% on 4 values (mark 25%); bulk yttria-stabilised zirconia's static permittivity, 21% on 4 values (mark 20%) and 44% on 1 change with doping, which misses; doped tetragonal and cubic films' static permittivity, 41% on 6 values (mark 25%), which misses; yttria-stabilised zirconia's optical permittivity, 9% on 1 value (mark 10%).", "For HfO2 and its alloys alone, the sizes were off by these amounts: static permittivity −31 to +145% (8 values).", "For ZrO2 and its alloys alone, the sizes were off by these amounts: static permittivity −11 to +27% (6 values); optical permittivity +9% (1 value).", "Laboratories differ by up to about half on these permittivities. Stiffnesses, piezoelectric constants, strained films and uncompensated vacancies weren't checked against measurements.", "Against denser k-meshes, in one or two doped cells, the semilocal permittivities, stiffnesses and e33 moved by 0.2% at most, and the shears' e by under 2%, but the one k-point splits tetragonal HfO2's two equal principal values by up to 6%.", "In 16 polar cells VASP, along our DFT code's patterns of shifts, differed on average by 2.9% in the ions' part of ε33, 3.7% in e33 and 0.6% in C33.", "In 3 doped hafnias, the standard deviation between two or three quasi-random arrangements was 0 to 2% in the monoclinic phase's mean static permittivity, 1 to 5% in the polar one's, 18 to 39% in the tetragonal one's and 7 to 43% in e33.", "In 5 doped zirconias, the standard deviation between two or three quasi-random arrangements was 0 to 1% in the monoclinic phase's mean static permittivity, 1 to 10% in the polar one's, 2 to 7% in the tetragonal one's and 3 to 32% in e33."], "doubts": ["Some of these results are doubtful; see the notes after them."], "phases": {"polar orthorhombic (Pca2₁)": {"mean_static_permittivity": {"r²SCAN+rVV10": 22.8, "r²SCAN": 23.3, "PBEsol": 24.5, "LDA": 23.4, "HSE06": 22.7}, "static_permittivity_11_22_33": {"r²SCAN+rVV10": [19.7, 22.9, 25.9], "r²SCAN": [20.0, 23.7, 26.1], "PBEsol": [21.0, 24.8, 27.8], "LDA": [20.2, 23.7, 26.3], "HSE06": [19.4, 22.8, 26.0]}, "mean_optical_permittivity": {"r²SCAN+rVV10": 4.66, "r²SCAN": 4.63, "PBEsol": 5.05, "LDA": 5.07, "HSE06": 4.34}, "e33_C_per_m2": {"r²SCAN+rVV10": -0.73, "r²SCAN": -0.62, "PBEsol": -0.62, "LDA": -0.81, "HSE06": -0.53}, "e31_C_per_m2": {"r²SCAN+rVV10": -0.11, "r²SCAN": -0.45, "PBEsol": 0.07, "LDA": 0.27, "HSE06": -0.36}, "e32_C_per_m2": {"r²SCAN+rVV10": -1.07, "r²SCAN": -1.04, "PBEsol": -0.98, "LDA": -0.98, "HSE06": -0.96}, "e15_C_per_m2": {"r²SCAN+rVV10": 0.21, "r²SCAN": 0.12, "PBEsol": 0.24, "LDA": 0.28, "HSE06": 0.12}, "e24_C_per_m2": {"r²SCAN+rVV10": 0.69, "r²SCAN": 0.66, "PBEsol": 0.73, "LDA": 0.83, "HSE06": 0.61}, "d33_pm_per_V": {"r²SCAN+rVV10": -1.2, "r²SCAN": -0.7, "PBEsol": -1.1, "LDA": -1.8, "HSE06": -0.5}, "d31_pm_per_V": {"r²SCAN+rVV10": 2.0, "r²SCAN": 0.4, "PBEsol": 2.8, "LDA": 3.1, "HSE06": 0.6}, "d32_pm_per_V": {"r²SCAN+rVV10": -3.2, "r²SCAN": -2.7, "PBEsol": -3.4, "LDA": -3.1, "HSE06": -2.5}, "d15_pm_per_V": {"r²SCAN+rVV10": 3.6, "r²SCAN": 2.1, "PBEsol": 4.6, "LDA": 4.3, "HSE06": 2.3}, "d24_pm_per_V": {"r²SCAN+rVV10": 9.0, "r²SCAN": 8.6, "PBEsol": 10.3, "LDA": 11.8, "HSE06": 7.9}, "d33f_pm_per_V": {"r²SCAN+rVV10": -1.73, "r²SCAN": -1.46, "PBEsol": -1.44, "LDA": -1.92, "HSE06": -1.16}, "C11_C22_C33_GPa": {"r²SCAN+rVV10": [347, 384, 389], "r²SCAN": [333, 380, 386], "PBEsol": [328, 369, 373], "LDA": [362, 393, 396], "HSE06": [325, 388, 392]}, "C23_C13_C12_GPa": {"r²SCAN+rVV10": [133, 118, 149], "r²SCAN": [130, 109, 139], "PBEsol": [130, 114, 142], "LDA": [142, 133, 160], "HSE06": [130, 103, 135]}, "C44_C55_C66_GPa": {"r²SCAN+rVV10": [77, 64, 103], "r²SCAN": [77, 61, 101], "PBEsol": [72, 58, 97], "LDA": [73, 69, 101], "HSE06": [78, 59, 100]}, "Hill_bulk_and_shear_moduli_GPa": {"r²SCAN+rVV10": [212, 93], "r²SCAN": [205, 92], "PBEsol": [203, 87], "LDA": [224, 93], "HSE06": [203, 92]}, "gap_eV": {"r²SCAN+rVV10": 4.26, "r²SCAN": 4.3, "PBEsol": 3.81, "LDA": 3.81, "HSE06": 5.44}, "lattice_constants_A": {"r²SCAN+rVV10": [5.251, 5.067, 5.116], "r²SCAN": [5.268, 5.079, 5.13], "PBEsol": [5.244, 5.063, 5.111], "LDA": [5.193, 5.025, 5.069], "HSE06": [5.261, 5.078, 5.126]}, "what_explains_them_in_r²SCAN+rVV10": {"volume_per_cation_site_A3": 34.03, "density_g_per_cm3": 8.744, "by_element": {"Y": {"coordination": 6.8, "bond_A": 2.286, "bader_charge_e": 2.25, "mean_born_charge_e": 3.95, "shift_against_O_pm_per_MV_per_cm": 1.03, "shift_against_O_pm_per_percent_of_strain": -1.11}, "Hf": {"coordination": 6.5, "bond_A": 2.124, "bader_charge_e": 2.72, "mean_born_charge_e": 5.14, "shift_against_O_pm_per_MV_per_cm": 0.93, "shift_against_O_pm_per_percent_of_strain": -0.62}, "Zr": {"coordination": 6.5, "bond_A": 2.142, "bader_charge_e": 2.68, "mean_born_charge_e": 5.27, "shift_against_O_pm_per_MV_per_cm": 0.97, "shift_against_O_pm_per_percent_of_strain": -0.56}, "O": {"coordination": 3.4, "bond_A": 2.141, "bader_charge_e": -1.37, "mean_born_charge_e": -2.59}}, "largest_shear_stress_that_the_held_shape_leaves_GPa": 0.8, "anions'_mean_polar_shift_A": 0.239, "vacancies'_and_guest_anions'_sites": [{"what": "anion vacancy", "bonded_sites": ["Hf", "Hf", "Y"], "nearest_dopant_A": 2.0, "nearest_vacancy_A": 5.8}, {"what": "anion vacancy", "bonded_sites": ["Hf", "Hf", "Zr"], "nearest_dopant_A": 3.5, "nearest_vacancy_A": 5.8}], "effective_polar_frequency_per_cm": 291, "ions'_part_of_the_permittivity_33": {"linear": 21.3, "between fields of ±1 MV/cm": 21.3}, "with_the_ions_clamped": {"e33_C_per_m2": 0.5, "C33_GPa": 428}, "ions'_part_of_e33_C_per_m2": {"linear": -1.23, "between strains of ±0.5%": -1.24}}, "second_code": {"method": "VASP 6.6.1, in r²SCAN+rVV10 at 600 eV on a shifted 2×2×2 k-mesh, from its own forces, stresses and Berry phases at our DFT code's structure, with the ions free only along our DFT code's patterns of shifts", "ions'_part_of_the_permittivity_33": {"our DFT code": 21.3, "VASP": 20.91}, "e33_C_per_m2": {"our DFT code": -0.73, "VASP": -0.77}, "C33_GPa": {"our DFT code": 389, "VASP": 392}}}, "tetragonal (P4₂/nmc)": {"mean_static_permittivity": {"r²SCAN+rVV10": 35.6, "r²SCAN": 29.9, "PBEsol": 37.3, "LDA": 32.5, "HSE06": 36.5}, "static_permittivity's_principal_values": {"r²SCAN+rVV10": [24.4, 36.7, 45.7], "r²SCAN": [22.8, 30.9, 35.9], "PBEsol": [26.4, 38.8, 46.7], "LDA": [25.9, 34.3, 37.4], "HSE06": [24.9, 36.0, 48.6]}, "mean_optical_permittivity": {"r²SCAN+rVV10": 4.73, "r²SCAN": 4.69, "PBEsol": 5.14, "LDA": 5.16, "HSE06": 4.42}, "Hill_bulk_and_shear_moduli_GPa": {"r²SCAN+rVV10": [205, 70]}, "gap_eV": {"r²SCAN+rVV10": 4.7, "r²SCAN": 4.51, "PBEsol": 4.16, "LDA": 4.12, "HSE06": 5.89}, "lattice_constants_A": {"r²SCAN+rVV10": [5.1, 5.101, 5.132], "r²SCAN": [5.12, 5.119, 5.156], "PBEsol": [5.093, 5.095, 5.122], "LDA": [5.051, 5.052, 5.069], "HSE06": [5.105, 5.108, 5.137]}, "share_of_Hf_and_Zr_with_eight_bonds_of_those_that_vacancies_allow": {"r²SCAN+rVV10": 0.9, "r²SCAN": 0.38, "PBEsol": 0.9, "LDA": 0.9, "HSE06": 0.9}, "what_explains_them_in_r²SCAN+rVV10": {"volume_per_cation_site_A3": 33.38, "density_g_per_cm3": 8.915, "by_element": {"Y": {"coordination": 7.7, "bond_A": 2.32, "bader_charge_e": 2.26, "mean_born_charge_e": 3.97, "shift_against_O_pm_per_MV_per_cm": 0.66}, "Hf": {"coordination": 6.7, "bond_A": 2.143, "bader_charge_e": 2.73, "mean_born_charge_e": 5.23, "shift_against_O_pm_per_MV_per_cm": 0.83}, "Zr": {"coordination": 7.1, "bond_A": 2.16, "bader_charge_e": 2.7, "mean_born_charge_e": 5.33, "shift_against_O_pm_per_MV_per_cm": 0.66}, "O": {"coordination": 3.5, "bond_A": 2.165, "bader_charge_e": -1.38, "mean_born_charge_e": -2.63}}, "largest_shear_stress_that_the_held_shape_leaves_GPa": 0.5, "anions'_mean_tetragonal_shift_along_a_b_c_A": [0.07, 0.06, 0.16], "vacancies'_and_guest_anions'_sites": [{"what": "anion vacancy", "bonded_sites": ["Hf", "Hf", "Zr", "Zr"], "nearest_dopant_A": 4.0, "nearest_vacancy_A": 5.7}, {"what": "anion vacancy", "bonded_sites": ["Hf", "Hf", "Hf", "Zr"], "nearest_dopant_A": 4.0, "nearest_vacancy_A": 5.7}], "effective_polar_frequency_per_cm": 225, "ions'_part_of_the_permittivity_33": {"linear": 19.9, "between fields of ±1 MV/cm": 20.0}}}, "monoclinic (P2₁/c)": {"mean_static_permittivity": {"r²SCAN+rVV10": 17.6, "r²SCAN": 18.0, "PBEsol": 18.5, "LDA": 17.6, "HSE06": 17.3}, "static_permittivity's_principal_values": {"r²SCAN+rVV10": [15.2, 18.0, 19.5], "r²SCAN": [15.6, 18.4, 20.0], "PBEsol": [16.0, 18.9, 20.6], "LDA": [15.2, 18.0, 19.6], "HSE06": [15.2, 17.6, 19.1]}, "mean_optical_permittivity": {"r²SCAN+rVV10": 4.51, "r²SCAN": 4.48, "PBEsol": 4.88, "LDA": 4.9, "HSE06": 4.2}, "Hill_bulk_and_shear_moduli_GPa": {"r²SCAN+rVV10": [190, 91]}, "gap_eV": {"r²SCAN+rVV10": 4.03, "r²SCAN": 4.07, "PBEsol": 3.58, "LDA": 3.54, "HSE06": 5.2}, "lattice_constants_A": {"r²SCAN+rVV10": [5.305, 5.151, 5.206], "r²SCAN": [5.33, 5.171, 5.211], "PBEsol": [5.306, 5.153, 5.2], "LDA": [5.255, 5.108, 5.161], "HSE06": [5.33, 5.177, 5.202]}, "what_explains_them_in_r²SCAN+rVV10": {"angles_deg": [90.0, 90.0, 98.9], "volume_per_cation_site_A3": 35.13, "density_g_per_cm3": 8.47, "by_element": {"Y": {"coordination": 6.6, "bond_A": 2.274, "bader_charge_e": 2.24, "mean_born_charge_e": 3.92, "shift_against_O_pm_per_MV_per_cm": 0.52}, "Hf": {"coordination": 6.6, "bond_A": 2.123, "bader_charge_e": 2.72, "mean_born_charge_e": 5.1, "shift_against_O_pm_per_MV_per_cm": 0.53}, "Zr": {"coordination": 6.4, "bond_A": 2.128, "bader_charge_e": 2.67, "mean_born_charge_e": 5.13, "shift_against_O_pm_per_MV_per_cm": 0.53}, "O": {"coordination": 3.4, "bond_A": 2.137, "bader_charge_e": -1.37, "mean_born_charge_e": -2.56}}, "largest_shear_stress_that_the_held_shape_leaves_GPa": 0.5, "vacancies'_and_guest_anions'_sites": [{"what": "anion vacancy", "bonded_sites": ["Hf", "Y", "Zr"], "nearest_dopant_A": 2.1, "nearest_vacancy_A": 5.5}, {"what": "anion vacancy", "bonded_sites": ["Hf", "Hf", "Zr"], "nearest_dopant_A": 3.6, "nearest_vacancy_A": 5.5}], "effective_polar_frequency_per_cm": 337, "ions'_part_of_the_permittivity_33": {"linear": 13.4, "between fields of ±1 MV/cm": 13.5}}}}, "changes": {"from": "Hf0.75Zr0.25O2, stress-free", "the polar phase's mean static permittivity": {"r²SCAN+rVV10": 0.9, "r²SCAN": 0.7, "PBEsol": 1.3, "LDA": 1.5, "HSE06": 1.0, "methods_agree_on_the_sign": "yes"}, "the polar phase's e33, in C/m²": {"r²SCAN+rVV10": 0.73, "r²SCAN": 0.7, "PBEsol": 0.77, "LDA": 0.73, "HSE06": 0.79, "methods_agree_on_the_sign": "yes"}, "the polar phase's d33 with its plane clamped, in pm/V": {"r²SCAN+rVV10": 1.91, "r²SCAN": 1.82, "PBEsol": 2.17, "LDA": 1.97, "HSE06": 2.05, "methods_agree_on_the_sign": "yes"}, "the tetragonal phase's mean static permittivity": {"r²SCAN+rVV10": -33.3, "r²SCAN": -66.4, "PBEsol": -35.6, "LDA": -18.1, "HSE06": -34.6, "methods_agree_on_the_sign": "yes"}, "the monoclinic phase's mean static permittivity": {"r²SCAN+rVV10": -0.3, "r²SCAN": -0.2, "PBEsol": -0.3, "LDA": -0.4, "HSE06": -0.2, "methods_agree_on_the_sign": "too close to tell"}}, "r²SCAN+rVV10_structure_of_the_polar_phase": {"cell_A": [[10.502, 0.0, 0.0], [0.0, 10.134, 0.0], [0.0, 0.0, 10.233]], "fractional_positions": {"Y": "0.9855 0.9958 0.0010; 0.7622 0.4818 0.7299; 0.4982 0.4879 0.4990; 0.5138 0.2553 0.2478", "Hf": "0.9834 0.9900 0.5066; 0.0182 0.7578 0.2497; 0.9919 0.4943 0.4938; 0.0172 0.2583 0.7509; 0.7638 0.9912 0.2614; 0.7396 0.7711 0.0191; 0.7352 0.7560 0.5013; 0.7678 0.4919 0.2488; 0.7595 0.2533 0.4838; 0.4806 0.9925 0.9987; 0.4966 0.7649 0.7441; 0.5116 0.7522 0.2430; 0.4827 0.4941 0.0071; 0.5085 0.2629 0.7678; 0.2612 0.9957 0.7496; 0.2611 0.9911 0.2479; 0.2330 0.7582 0.9997; 0.2295 0.7557 0.5024; 0.2671 0.4904 0.2529; 0.2316 0.2645 0.0054; 0.2382 0.2601 0.5032", "Zr": "0.0150 0.7567 0.7549; 0.9808 0.4941 0.9974; 0.0199 0.2604 0.2499; 0.7641 0.9898 0.7512; 0.7355 0.2600 0.9996; 0.4781 0.9796 0.4820; 0.2687 0.4925 0.7506", "O": "0.8572 0.8514 0.8788; 0.8806 0.8494 0.6277; 0.8652 0.8581 0.3822; 0.8754 0.8547 0.1389; 0.9195 0.5974 0.8226; 0.8254 0.5863 0.5460; 0.9365 0.5910 0.3122; 0.8131 0.5956 0.0675; 0.8705 0.3469 0.8723; 0.8964 0.3535 0.6148; 0.8777 0.3603 0.3681; 0.8843 0.3625 0.1230; 0.9283 0.0915 0.8120; 0.8160 0.0866 0.5786; 0.9200 0.1029 0.3409; 0.8116 0.1045 0.0986; 0.6129 0.8609 0.8746; 0.6232 0.9028 0.6202; 0.6121 0.8730 0.3734; 0.6312 0.9041 0.1279; 0.6069 0.6427 0.6298; 0.6777 0.6508 0.3301; 0.5729 0.6620 0.0703; 0.6109 0.3994 0.8730; 0.6329 0.3257 0.6183; 0.6411 0.3857 0.3715; 0.6356 0.3995 0.1191; 0.6749 0.1497 0.8236; 0.6586 0.1248 0.3691; 0.5655 0.1601 0.0549; 0.3585 0.8614 0.8724; 0.3769 0.8586 0.6200; 0.3623 0.8483 0.3740; 0.3842 0.8566 0.1223; 0.4387 0.5989 0.8340; 0.3294 0.6055 0.5857; 0.4320 0.5894 0.3129; 0.3182 0.5969 0.0756; 0.3667 0.3601 0.8806; 0.3849 0.3521 0.6353; 0.3634 0.3566 0.3800; 0.3751 0.3620 0.1236; 0.4327 0.0866 0.8196; 0.3399 0.1006 0.5744; 0.4243 0.0755 0.3186; 0.3177 0.0921 0.0713; 0.1188 0.8902 0.8694; 0.1335 0.8958 0.6229; 0.1120 0.8954 0.3755; 0.1376 0.8867 0.1279; 0.1803 0.6540 0.8263; 0.0707 0.6573 0.5765; 0.1804 0.6562 0.3288; 0.0638 0.6636 0.0692; 0.1164 0.3934 0.8754; 0.1395 0.3956 0.6241; 0.1216 0.3926 0.3750; 0.1322 0.4031 0.1262; 0.1821 0.1589 0.8275; 0.0763 0.1537 0.5769; 0.1813 0.1556 0.3272; 0.0745 0.1685 0.0814"}}, "notes_on_the_results": {"doubts": ["In r²SCAN the tetragonal cell has distorted with the cell's own period, and only 38% of the Hf and Zr that could have eight bonds keep them. That can halve its permittivity. The other methods are in a less distorted form."]}, "run_times": ["one phase's search with PET-MAD, and its r²SCAN+rVV10 relaxations in our DFT code, 6 runs (94 atoms): 881 to 6,286 s each on 8 vCPUs (AMD EPYC, Intel Xeon).", "r²SCAN+rVV10 relaxations and responses to fields and strains, for 3 phases, in our DFT code (94 atoms): 5,152 s on 16 vCPUs (Intel Xeon 6975P-C).", "the phases relaxed again in r²SCAN, in our DFT code, with steps from PET-MAD (94 atoms): 210 s on 8 vCPUs (AMD EPYC).", "r²SCAN relaxations and responses to fields and strains, for 3 phases, in our DFT code (94 atoms): 2,773 s on 16 vCPUs (Intel Xeon 6975P-C).", "the phases relaxed again in PBEsol, in our DFT code, with steps from PET-MAD (94 atoms): 112 s on 8 vCPUs (AMD EPYC).", "PBEsol relaxations and responses to fields and strains, for 3 phases, in our DFT code (94 atoms): 1,467 s on 16 vCPUs (Intel Xeon).", "the phases relaxed again in LDA, in our DFT code, with steps from PET-MAD (94 atoms): 775 s on 8 vCPUs (Intel Xeon).", "LDA relaxations and responses to fields and strains, for 3 phases, in our DFT code (94 atoms): 1,908 s on 16 vCPUs (AMD EPYC 9755).", "HSE06 relaxations and responses to fields and strains, for 3 phases, in our DFT code (94 atoms): 477 s on one H100."]}